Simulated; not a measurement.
{"formula": "Ag2HgSnTe4", "space_group": "I-42m", "property": "orbital make-up of the electronic states", "method": {"name": "r²SCAN+rVV10, with Löwdin's projections of the states", "program": "our DFT code", "known_error": "In our tests on 61 crystals, our DFT code and VASP agreed within 0.05 eV on a centre and 1 point on a share nine times in ten, but another choice of orbitals often changes a share by 10 to 60% of itself, and typically moves a centre by 0.1 eV, or by 0.3 for an early metal's d and 0.7 for a metal's p."}, "notes": ["Our DFT code projects the states on free atoms' orbitals, made orthogonal by Löwdin's method, and our own script averages over energy, so counts and shares are approximate.", "A shell's centre is the mean energy of the middle 80% of its filled states, over all its element's atoms, and its marks are the means around their 10% and 90% points. Its count includes its share of the bonds, so a formally empty shell has one too.", "Energies are from the Fermi level, and states are counted down to −12 eV, or −17 for Hg 5d, Sn 5s, Sn 5p, Te 5s and Te 5p. A shell may have gaps between its marks, so its centre is a mean and needn't be a level. Weight in a distant band can pull a mark far out, and the centre too.", "Densities of states are of both spins, and are converged to about 5%, except beside narrow peaks and in dips. Those at the Fermi level are averaged over about 0.1 eV, so beside a steep edge they take in its tail.", "The rest of the states lies in shells that aren't named, such as most elements' outer s, or in no orbital, as between the atoms. Most metals' empty p shells aren't projected on, so their neighbours' counts and shares take in part of that weight.", "These states are calculated without spin–orbit coupling, which would split Hg 5d, Sn 5p and Te 5p.", "The remaining notes are on the crystal's structure and ground state.", "r²SCAN+rVV10 puts Cu's and Ag's filled d levels too high, so such a compound's gap is typically 0.6 to 1.1 eV too narrow, and can close."], "values": {"filled_shells": {"Ag 4d": {"electrons_per_atom": 9.9, "centre_eV": -4.1, "lower_mark_eV": -4.7, "upper_mark_eV": -2.3}, "Hg 5d": {"electrons_per_atom": 10.0, "centre_eV": -7.18, "lower_mark_eV": -7.5, "upper_mark_eV": -6.6}, "Sn 5s": {"electrons_per_atom": 1.4, "centre_eV": -8.32, "lower_mark_eV": -12.2, "upper_mark_eV": -5.3}, "Sn 5p": {"electrons_per_atom": 2.2, "centre_eV": null, "lower_mark_eV": null, "upper_mark_eV": -2.0}, "Te 5s": {"electrons_per_atom": 1.8, "centre_eV": -11.48, "lower_mark_eV": -12.2, "upper_mark_eV": -7.3}, "Te 5p": {"electrons_per_atom": 4.6, "centre_eV": -2.76, "lower_mark_eV": -5.6, "upper_mark_eV": -0.8}}, "states_at_the_fermi_level_per_eV_per_atom": 0.009, "mean_states_per_eV_per_atom_in_ranges_from_the_fermi_level": {"−1.5 to 0 eV": 0.53, "−0.3 to 0 eV": 0.13, "0 to 0.3 eV": 0.007, "0 to 1.5 eV": 0.18}, "shares_at_the_fermi_level_percent": {"Te 5p": 80, "Ag 4d": 15, "Hg 5d": 2, "the rest": 3}, "states_at_the_fermi_level_per_eV_per_atom_of_its_element": {"Ag 4d": 0.006, "Hg 5d": 0.001, "Sn 5s": 0.0, "Sn 5p": 0.0, "Te 5s": 0.0, "Te 5p": 0.014}}, "structure": {"cell": {"a": 6.433, "c": 12.883}, "sites": [["Ag", "4d", 0, 0.5, 0.25], ["Hg", "2a", 0, 0, 0], ["Sn", "2b", 0, 0, 0.5], ["Te", "8i", 0.2457, 0.2457, 0.3706]], "relaxed_in": "r²SCAN+rVV10", "starting_structure": "a calculated one, made by putting other elements into a structure from the Materials Project or the Crystallography Open Database and relaxing it with the learned potential PET-OMat"}, "ground_state": {"method": "r²SCAN+rVV10", "program": "our DFT code", "energy_above_hull_meV_per_atom": 20, "magnetic_order": "none"}, "notes_on_the_results": {"notes": ["Part of Sn 5p lies far down, among the s bands, which pull its lower mark down to −11.5 eV, and can pull its centre too, which comes out at −4.63 eV, so neither is given as a value.", "Within 1.5 eV of the Fermi level the density of states, per eV and atom and averaged over about 0.1 eV, is highest (0.80) at the lower end of that range. Within 1.5 eV of the Fermi level it is lowest (0.004) at +0.10 eV."]}, "run_times": {"this_property": ["Our DFT code, r²SCAN+rVV10 single point with density of states (8 atoms, 6×6×6 k-mesh, 12×12×12 k-mesh for the density of states): 36 s on 16 vCPUs (AMD EPYC)."]}}